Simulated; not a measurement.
{"formula": "Ni2IrAu", "space_group": "P4/mmm", "property": "band gap", "method": {"name": "HSE06, without phonons or spin–orbit coupling", "program": "dft", "known_error": "In our tests HSE06 closed several narrow gaps, of up to 0.3 eV, and an optical one of 0.75 eV. A zero can also be false where the real crystal has a lower symmetry."}, "notes": ["The remaining notes are on the crystal's structure and ground state.", "r²SCAN can give a metal moments that are too large, or that the real one lacks, and can choose the wrong order."], "caution": "The crystal's structure or ground state is in some doubt; see the notes after the results.", "values": {"band_gap_eV": 0.0}, "structure": {"cell": {"a": 2.71, "c": 7.242}, "sites": [["Ni", "2g", 0, 0, 0.2345], ["Ir", "1c", 0.5, 0.5, 0], ["Au", "1d", 0.5, 0.5, 0.5]], "relaxed_in": "r²SCAN", "starting_structure": "a calculated one from the Alexandria database"}, "ground_state": {"method": "r²SCAN", "program": "dft", "energy_above_hull_meV_per_atom": 88, "band_gap_eV": 0.0, "band_gap_with_spin_orbit_eV": 0.0, "magnetic_order": "antiferromagnetic", "kind_of_order_is_decided_in_this_method": false}, "notes_on_the_results": {"notes": ["The remaining notes are on the crystal's structure and ground state.", "The magnetic order is undecided, since the lowest states are too close to rank with confidence."]}, "run_times": {"this_property": ["HSE06 single point with band energies (8 atoms, 162 k-points, bands at 8 k-points, spin-polarised): 29 s on 16 vCPUs (AMD EPYC).", "HSE06 single point (8 atoms, 162 k-points, spin-polarised): 27 s on 16 vCPUs (AMD EPYC).", "Together these used 15 vCPU-minutes."]}}